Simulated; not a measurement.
{"formula": "Tl", "space_group": "P6_3/mmc", "property": "the elastic constants, and the bulk, shear and Young's moduli", "method": {"name": "small strains, starting from the crystal as relaxed in r²SCAN+D4", "program": "our DFT code", "run_in": "r²SCAN+D4", "as_run": ["Our DFT code strained the relaxed crystal, in r²SCAN+D4."], "in_general": "The cell is strained slightly along each independent direction, its atoms are relaxed, and the elastic constants are read from the stresses, in the ground state's own method and magnetic order. The moduli are Hill's means for a dense polycrystal at 0 K. They say how a perfect crystal gives at first, and nothing of when it yields or breaks. Our DFT code, VASP or ABINIT gives the forces and stresses, and our own scripts fit the constants to them. Outside our DFT code they also relax the atoms, and they correct VASP's stress for its cutoff."}, "notes": ["Our DFT code strained the relaxed crystal, in r²SCAN+D4."], "values": {"bulk_modulus_in_GPa": 34, "shear_modulus_in_GPa": 6, "Young's_modulus_in_GPa": 18}, "structure": {"cell": {"a": 3.514, "c": 5.532}, "sites": [["Tl", "2c", "1/3", "2/3", 0.25]], "relaxed_in": "r²SCAN+D4", "starting_structure": "a measured one from the Crystallography Open Database"}, "notes_on_the_results": {"notes": ["Elastic constants in GPa (atoms relaxed under strains of about 2%, x along a and y in the plane of a and b): C₁₁ = 39.3, C₁₂ = 32.3, C₁₃ = 28.3, C₃₃ = 55.4, C₄₄ = 8.0.", "A polycrystal, by Hill's mean: bulk modulus 34.4 GPa, shear modulus 6.2 GPa, Young's modulus 17.6 GPa, Poisson's ratio 0.41.", "A scan of these strained cells with the program dftd4 found no sharp step in D4."]}, "run_times": {"this_calculation": ["Our DFT code, r²SCAN+D4 relaxation in a fixed cell for the elastic constants, 5 runs (2 atoms, 7,935 k-points): from 4 s (1 step) to 46 s (3 steps) on 16 vCPUs (AMD EPYC), summing to 95 s.", "dftd4, D4 dispersion coefficients under strain (2 atoms): 1 s on 4 vCPUs (AMD EPYC).", "Together these used 25 vCPU-minutes."]}}